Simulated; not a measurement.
{"formula": "Rh6Sn4B", "space_group": "P6_3/mmc", "property": "shifts of the vibrations at Γ with pressure", "method": {"name": "harmonic modes at Γ, from force constants by perturbation theory in r²SCAN, in cells with 2% less and more volume, with the shape and atoms relaxed", "program": "The DFT code, with our own scripts for the modes and their slopes", "known_error": "In our only test on a metal, Sb, the slope was nearly twice the measured one, while in 14 insulators without moments, half of 62 measured slopes, all under 10 cm⁻¹ per GPa, were met within 0.4."}, "notes": ["A Grüneisen parameter is −d ln ν/d ln V, and a slope is that times the frequency over the bulk modulus, both at zero pressure and 0 K.", "A line whose frequency is imaginary or zero is given no shift.", "Under 50 cm⁻¹ neither a Grüneisen parameter nor a slope counts as a value, since a small error in the forces can change them much.", "In our tests, two codes' Grüneisen parameters differed by up to 0.15 for lines above 170 cm⁻¹, and mostly by up to 0.4 for those from 90 to 150, and none under 90 was compared. For a line near 90 cm⁻¹ that pressure softens fast, they were −5.9 and −4.4.", "A negative frequency is an imaginary one.", "The k-points can move a metal's low modes far: in our tests a denser mesh raised one by half in one metal, and made a large imaginary one real in another.", "The values leave out spin–orbit coupling."], "caution": "Some of these results are doubtful; see the notes after them.", "values": {"highest_mode_slope_cm-1_per_GPa": null, "highest_mode_gruneisen_parameter": null, "least_gruneisen_parameter_of_modes_from_50_cm-1": null, "modes": [{"frequency_cm-1": -62, "symmetry": "B2g", "allowed_in": "neither Raman nor infrared", "gruneisen_parameter": null, "slope_cm-1_per_GPa": null, "kinetic_energy_and_motion": "Rh 100%; turns Rh₆B groups"}, {"frequency_cm-1": -59, "symmetry": "A2g", "allowed_in": "neither Raman nor infrared", "gruneisen_parameter": null, "slope_cm-1_per_GPa": null, "kinetic_energy_and_motion": "Rh 100%; turns Rh₆B groups"}, {"frequency_cm-1": -42, "symmetry": "A1u", "allowed_in": "neither Raman nor infrared", "gruneisen_parameter": null, "slope_cm-1_per_GPa": null, "kinetic_energy_and_motion": "Rh 100%; bends Rh₆B groups"}, {"frequency_cm-1": -34, "symmetry": "B1u", "allowed_in": "neither Raman nor infrared", "gruneisen_parameter": null, "slope_cm-1_per_GPa": null, "kinetic_energy_and_motion": "Rh 100%; bends Rh₆B groups"}, {"frequency_cm-1": 46, "symmetry": "E2u", "allowed_in": "neither Raman nor infrared", "gruneisen_parameter": null, "slope_cm-1_per_GPa": null, "kinetic_energy_and_motion": "Rh 69%, Sn 30%; shifts Rh₆B groups"}, {"frequency_cm-1": 72, "symmetry": "E2g", "allowed_in": "Raman", "gruneisen_parameter": null, "slope_cm-1_per_GPa": null, "kinetic_energy_and_motion": "Sn 53%, Rh 47%"}, {"frequency_cm-1": 79, "symmetry": "E1g", "allowed_in": "Raman", "gruneisen_parameter": null, "slope_cm-1_per_GPa": null, "kinetic_energy_and_motion": "Rh 76%, Sn 24%; turns Rh₆B groups"}, {"frequency_cm-1": 96, "symmetry": "E1u", "allowed_in": "infrared", "gruneisen_parameter": null, "slope_cm-1_per_GPa": null, "kinetic_energy_and_motion": "Sn 68%, Rh 32%"}, {"frequency_cm-1": 98, "symmetry": "E2g", "allowed_in": "Raman", "gruneisen_parameter": null, "slope_cm-1_per_GPa": null, "kinetic_energy_and_motion": "Sn 60%, Rh 40%"}, {"frequency_cm-1": 98, "symmetry": "B2u", "allowed_in": "neither Raman nor infrared", "gruneisen_parameter": null, "slope_cm-1_per_GPa": null, "kinetic_energy_and_motion": "Sn 74%, Rh 26%"}, {"frequency_cm-1": 103, "symmetry": "B1g", "allowed_in": "neither Raman nor infrared", "gruneisen_parameter": null, "slope_cm-1_per_GPa": null, "kinetic_energy_and_motion": "Sn 80%, Rh 20%"}, {"frequency_cm-1": 106, "symmetry": "E2g", "allowed_in": "Raman", "gruneisen_parameter": null, "slope_cm-1_per_GPa": null, "kinetic_energy_and_motion": "Sn 67%, Rh 33%"}, {"frequency_cm-1": 106, "symmetry": "E1g", "allowed_in": "Raman", "gruneisen_parameter": null, "slope_cm-1_per_GPa": null, "kinetic_energy_and_motion": "Rh 60%, Sn 40%"}, {"frequency_cm-1": 111, "symmetry": "E1u", "allowed_in": "infrared", "gruneisen_parameter": null, "slope_cm-1_per_GPa": null, "kinetic_energy_and_motion": "Sn 69%, Rh 31%"}, {"frequency_cm-1": 113, "symmetry": "A1g", "allowed_in": "Raman", "gruneisen_parameter": null, "slope_cm-1_per_GPa": null, "kinetic_energy_and_motion": "Sn 97%"}, {"frequency_cm-1": 122, "symmetry": "A2u", "allowed_in": "infrared", "gruneisen_parameter": null, "slope_cm-1_per_GPa": null, "kinetic_energy_and_motion": "Sn 79%, Rh 20%"}, {"frequency_cm-1": 126, "symmetry": "E2u", "allowed_in": "neither Raman nor infrared", "gruneisen_parameter": null, "slope_cm-1_per_GPa": null, "kinetic_energy_and_motion": "Rh 96%; bends Rh₆B groups"}, {"frequency_cm-1": 134, "symmetry": "B1g", "allowed_in": "neither Raman nor infrared", "gruneisen_parameter": null, "slope_cm-1_per_GPa": null, "kinetic_energy_and_motion": "Sn 55%, Rh 45%"}, {"frequency_cm-1": 136, "symmetry": "E2u", "allowed_in": "neither Raman nor infrared", "gruneisen_parameter": null, "slope_cm-1_per_GPa": null, "kinetic_energy_and_motion": "Sn 64%, Rh 36%"}, {"frequency_cm-1": 139, "symmetry": "E1u", "allowed_in": "infrared", "gruneisen_parameter": null, "slope_cm-1_per_GPa": null, "kinetic_energy_and_motion": "Sn 63%, Rh 37%"}, {"frequency_cm-1": 144, "symmetry": "E2g", "allowed_in": "Raman", "gruneisen_parameter": null, "slope_cm-1_per_GPa": null, "kinetic_energy_and_motion": "Sn 71%, Rh 29%"}, {"frequency_cm-1": 152, "symmetry": "E1g", "allowed_in": "Raman", "gruneisen_parameter": null, "slope_cm-1_per_GPa": null, "kinetic_energy_and_motion": "Rh 69%, Sn 31%"}, {"frequency_cm-1": 155, "symmetry": "B2u", "allowed_in": "neither Raman nor infrared", "gruneisen_parameter": null, "slope_cm-1_per_GPa": null, "kinetic_energy_and_motion": "Rh 74%, Sn 24%; shifts Rh₆B groups"}, {"frequency_cm-1": 166, "symmetry": "E1u", "allowed_in": "infrared", "gruneisen_parameter": null, "slope_cm-1_per_GPa": null, "kinetic_energy_and_motion": "Sn 52%, Rh 48%"}, {"frequency_cm-1": 166, "symmetry": "E2g", "allowed_in": "Raman", "gruneisen_parameter": null, "slope_cm-1_per_GPa": null, "kinetic_energy_and_motion": "Rh 56%, Sn 44%"}, {"frequency_cm-1": 173, "symmetry": "A2u", "allowed_in": "infrared", "gruneisen_parameter": null, "slope_cm-1_per_GPa": null, "kinetic_energy_and_motion": "Sn 89%"}, {"frequency_cm-1": 177, "symmetry": "B1g", "allowed_in": "neither Raman nor infrared", "gruneisen_parameter": null, "slope_cm-1_per_GPa": null, "kinetic_energy_and_motion": "Sn 92%"}, {"frequency_cm-1": 184, "symmetry": "A1g", "allowed_in": "Raman", "gruneisen_parameter": null, "slope_cm-1_per_GPa": null, "kinetic_energy_and_motion": "Rh 97%; bends Rh₆B groups"}, {"frequency_cm-1": 206, "symmetry": "E2u", "allowed_in": "neither Raman nor infrared", "gruneisen_parameter": null, "slope_cm-1_per_GPa": null, "kinetic_energy_and_motion": "Rh 96%; bends Rh₆B groups"}, {"frequency_cm-1": 212, "symmetry": "E1u", "allowed_in": "infrared", "gruneisen_parameter": null, "slope_cm-1_per_GPa": null, "kinetic_energy_and_motion": "Rh 93%; bends Rh₆B groups"}, {"frequency_cm-1": 215, "symmetry": "E1g", "allowed_in": "Raman", "gruneisen_parameter": null, "slope_cm-1_per_GPa": null, "kinetic_energy_and_motion": "Rh 95%"}, {"frequency_cm-1": 220, "symmetry": "E2g", "allowed_in": "Raman", "gruneisen_parameter": null, "slope_cm-1_per_GPa": null, "kinetic_energy_and_motion": "Rh 95%"}, {"frequency_cm-1": 220, "symmetry": "A2u", "allowed_in": "infrared", "gruneisen_parameter": null, "slope_cm-1_per_GPa": null, "kinetic_energy_and_motion": "Sn 67%, Rh 33%"}, {"frequency_cm-1": 239, "symmetry": "B1g", "allowed_in": "neither Raman nor infrared", "gruneisen_parameter": null, "slope_cm-1_per_GPa": null, "kinetic_energy_and_motion": "Sn 60%, Rh 40%"}, {"frequency_cm-1": 250, "symmetry": "B2u", "allowed_in": "neither Raman nor infrared", "gruneisen_parameter": null, "slope_cm-1_per_GPa": null, "kinetic_energy_and_motion": "Rh 95%; bends Rh₆B groups"}, {"frequency_cm-1": 258, "symmetry": "A2u", "allowed_in": "infrared", "gruneisen_parameter": null, "slope_cm-1_per_GPa": null, "kinetic_energy_and_motion": "Rh 76%, Sn 22%; bends Rh₆B groups"}, {"frequency_cm-1": 282, "symmetry": "A1g", "allowed_in": "Raman", "gruneisen_parameter": null, "slope_cm-1_per_GPa": null, "kinetic_energy_and_motion": "Rh 100%; stretches Rh–B symmetrically"}, {"frequency_cm-1": 288, "symmetry": "B1g", "allowed_in": "neither Raman nor infrared", "gruneisen_parameter": null, "slope_cm-1_per_GPa": null, "kinetic_energy_and_motion": "Rh 87%; stretches Rh–B symmetrically"}, {"frequency_cm-1": 567, "symmetry": "E2u", "allowed_in": "neither Raman nor infrared", "gruneisen_parameter": null, "slope_cm-1_per_GPa": null, "kinetic_energy_and_motion": "B 96%; stretches Rh–B antisymmetrically"}, {"frequency_cm-1": 569, "symmetry": "E1u", "allowed_in": "infrared", "gruneisen_parameter": null, "slope_cm-1_per_GPa": null, "kinetic_energy_and_motion": "B 96%; stretches Rh–B antisymmetrically"}, {"frequency_cm-1": 635, "symmetry": "A2u", "allowed_in": "infrared", "gruneisen_parameter": null, "slope_cm-1_per_GPa": null, "kinetic_energy_and_motion": "B 95%; stretches Rh–B antisymmetrically"}, {"frequency_cm-1": 641, "symmetry": "B2u", "allowed_in": "neither Raman nor infrared", "gruneisen_parameter": null, "slope_cm-1_per_GPa": null, "kinetic_energy_and_motion": "B 96%; stretches Rh–B antisymmetrically"}], "bulk_modulus_GPa": 162, "percent_change_of_axes_for_1_percent_of_volume": {"a": 0.32, "c": 0.36}}, "structure": {"cell": {"a": 5.614, "c": 13.752}, "sites": [["Rh", "12k", 0.1679, 0.3358, 0.0936], ["Sn", "2b", 0, 0, 0.25], ["Sn", "2c", "1/3", "2/3", 0.25], ["Sn", "4f", "1/3", "2/3", 0.5759], ["B", "2a", 0, 0, 0]], "relaxed_in": "r²SCAN", "starting_structure": "a measured one from the Crystallography Open Database"}, "ground_state": {"method": "r²SCAN", "program": "dft", "energy_above_hull_meV_per_atom": 0, "magnetic_order": "none"}, "notes_on_the_results": {"notes": ["If it's really a metal, free electrons largely hide the infrared lines.", "An imaginary frequency means that in r²SCAN the crystal would distort along that vibration. Moving the atoms along the vibration at 62i cm⁻¹ would lower the space group to P-31c.", "No shift counts as a value, since the structure is unstable as calculated.", "Its harmonic spectrum, by frozen waves, has a mode of 62i cm⁻¹ at Γ, so the crystal may distort at 0 K, and all of this is for the undistorted structure."]}, "run_times": {"this_property": ["r²SCAN relaxation in a fixed cell, 5 runs (22 atoms, 324 k-points): from 22 s to 38 s (both of those: 2 steps) on 16 vCPUs (Intel Xeon), summing to 2.5 min.", "r²SCAN DFPT Γ-point phonons with their ground state, 3 runs (22 atoms, 324 k-points): 2.0 to 4.1 h each on 16 vCPUs, summing to 9.2 h.", "Together these used 148 vCPU-hours."]}}